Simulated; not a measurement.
{"formula": "SrTiO3", "space_group": "Imma", "property": "point defect", "of": {"defect": "interstitial Ti"}, "method": {"name": "HSE06 supercell at one k-point, with the atoms held where r²SCAN left them after a search in PBEsol, and corrected for its size", "program": "VASP 6.6.1, with our DFT code for the band gap and the permittivities, and pydefect 0.10.1 for the correction"}, "notes": ["Charges from +4 to +2 were calculated, in a supercell of 60 atoms whose images lie 9.6 Å apart. There, at one mean-value k-point, away from Γ, VASP relaxed eight defect structures with PBEsol, and then, with r²SCAN, the best at each charge that the defect held. A relaxation stops, often at its first step in the second functional, once it is predicted to gain under 4 meV more in the first or 8 meV in the second, and that gain is counted. One that runs out of steps may have up to 50 meV left. The size correction (after Kumagai and Oba) uses a static permittivity taken as over 200. In our DFT code's perturbation theory with r²SCAN a polar vibration is imaginary, at 91i cm⁻¹, so the crystal has no static permittivity of its own, and that vibration is taken as real and very soft.", "Where Ti has a partly filled d or f shell, its levels are less sure, since its structures and spins come from semilocal functionals, and a hybrid too can misplace such a shell.", "Each charge's spin was chosen at a k-point that splits degenerate levels, and in PBEsol unless another came close there, so a higher one may be the true one. Only its likeliest places were calculated, so a lower one may have been missed. Only the nearest neighbours are listed, so longer bonds may be left out.", "In such a compound of Ti, HSE06's gap may be too wide as well as too narrow, and the levels' depths err with it.", "The remaining notes are on the crystal's structure and ground state.", "The gap in r²SCAN is typically 20 to 30% too narrow, by our tests."], "caution": "Some of these results are doubtful; see the notes after them.", "structure": {"cell": {"a": 5.522, "b": 7.805, "c": 5.53}, "sites": [["Sr", "4e", 0, 0.25, 0.5003], ["Ti", "4a", 0, 0, 0], ["O", "4e", 0, 0.25, 0.0228], ["O", "8g", 0.25, 0.5115, 0.25]], "relaxed_in": "r²SCAN", "starting_structure": "a calculated one from the Open Quantum Materials Database"}, "values": {"host_band_gap_eV": 3.38, "stable_charges": null, "transition_levels": [{"charges": "+4/+3", "above_valence_band_eV": 2.58, "below_conduction_band_eV": 0.81}, {"charges": "+3/+2", "above_valence_band_eV": null, "below_conduction_band_eV": null}, {"charges": "+2/+1", "above_valence_band_eV": null, "below_conduction_band_eV": null}, {"charges": "+1/0", "above_valence_band_eV": null, "below_conduction_band_eV": null}]}, "ground_state": {"method": "r²SCAN", "program": "our DFT code", "energy_above_hull_meV_per_atom": 0, "magnetic_order": "none"}, "notes_on_the_results": {"notes": ["By its imaginary polar vibration the perfect crystal would distort at 0 K, and these numbers are for the undistorted form.", "VASP then ran HSE06 on three of the defect's structures and on the perfect cell, with the atoms held. Those are the states that were stable in r²SCAN or might become so, with any other spin that lay lowest in PBEsol but that neither of the two could hold, and the hybrid hasn't tested any other charge. The valence-band top is the perfect cell's highest level, moved by r²SCAN's step from its k-point to the true top, and the gap of 3.4 eV is HSE06's by our DFT code.", "As the Fermi level rises through the gap, the defect's charge seems to go from +4 to +3, then +2, then +1, then 0. (+4/+3) lies 2.58 eV above the valence-band top and 0.81 eV below the conduction-band bottom. (+3/+2) isn't settled: at a charge of +2, a further electron may well be held like the one before it, but this method can't show by how much. (+2/+1) isn't settled: at a charge of +2, a further electron may well be held like the one before it, but this method can't show by how much. (+1/0) isn't settled: at a charge of +1, a further electron may well be held like the one before it, but this method can't show by how much. It isn't known whether the defect can turn negative.", "Counting from the valence-band top, the study from r²SCAN's energies, in the same gap, has (+4/+3) at 2.64 eV; (+3/+2) not settled; (+2/+1) not settled; (+1/0) not settled. That study's energy at a charge of +3 isn't plain r²SCAN's, whose self-interaction tends to spread a carrier. The trapped electron's energy is taken from its orbital, as calculated in the same structure without that carrier. Not all of that study's levels are settled.", "At a charge of +4, it has 5 O at 1.81 to 2.02 Å, and one O atom has moved 0.8 Å towards it. At a charge of +3, with one unpaired electron and 83% of the atoms' spin on one Ti, it has 5 O at 1.88 to 2.15 Å, and one Sr atom has moved 0.8 Å away from it.", "With self-interaction taken out, the study in r²SCAN traps an electron 0.75 eV from the conduction-band bottom, at a charge of +3. Methods can differ by half an eV or more on such a carrier, even on one structure.", "The remaining notes are on the crystal's structure and ground state.", "The crystal's relaxation began in space group Pnma with 20 atoms in the primitive cell, and ended within 0.03 Å of the higher symmetry of space group Imma."], "on_the_method": {"known_error": "This sort of defect wasn't checked systematically, but donors' levels deeper than 0.1 eV were 0.3 eV from measured ones on average, and anion vacancies' 0.5 eV."}}, "run_times": {"this_property": ["Our DFT code, r²SCAN single point, 2 runs (10 atoms): 5 s (4×4×4 k-mesh) and 11 s (300 k-points) on 4 vCPUs (Intel Xeon).", "Our DFT code, HSE06 single point with band energies (10 atoms, 4×4×4 k-mesh, bands at 4 k-points): 26 s on 16 vCPUs (Intel Xeon).", "Our DFT code, r²SCAN single point with band energies (10 atoms, 6×6×6 k-mesh, bands at 4 k-points): 8 s on 4 vCPUs (Intel Xeon).", "Our DFT code, r²SCAN DFPT Γ-point phonons, permittivity and Born charges with their ground state (10 atoms, 5×5×5 k-mesh, further k-points of its own for the field's response): 18 s on 16 vCPUs (AMD EPYC).", "pydefect, finite-size charge corrections, 20 runs: 2 to 4 s each on 4 vCPUs, summing to 48 s.", "Its runs, timed or not, include those on the perfect crystal, and the semilocal search for the defect's structures."]}}